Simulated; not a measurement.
{"formula": "MnPd6Cu2", "space_group": "C2/m", "property": "electric field gradients and quadrupole couplings", "method": {"name": "r²SCAN", "program": "our DFT code", "known_error": "In our tests on 74 crystals, none a known magnet or with a U, 83 quadrupole couplings lay typically 10% from the measured ones, but small ones can be far off, and in four salts with nearly degenerate d orbitals Fe's Mössbauer splittings were mostly 1.6 to 3 times too large."}, "notes": ["The gradients are for atoms at rest. Vzz is the tensor's principal value of largest size. A coupling is the size of eQVzz/h, for the isotope's tabulated quadrupole moment Q (Stone, IAEA, INDC(NDS)-0833, 2021). A site's number counts its element's sites in the structure's order.", "The gradients are those of the magnetic state, whose order, uneven filling of the orbitals or slight distortion can give a site a gradient or an asymmetry that the structure's symmetry forbids. Where it makes a site's atoms differ, the largest is given. An NQR line leaves out the hyperfine field of that order, which would split it.", "The remaining notes are on the crystal's structure and ground state.", "A non-collinear magnetic order, of which none was calculated, may be lower.", "r²SCAN can give a metal moments that are too large, or that the real one lacks, and can choose the wrong order."], "caution": "Some of these results are doubtful; see the notes after them.", "structure": {"cell": {"a": 8.432, "b": 3.9, "c": 8.071, "beta": 105.78}, "sites": [["Mn", "2a", 0, 0, 0], ["Pd", "4i", 0.0018, 0, 0.325], ["Pd", "4i", 0.3329, 0, 0.4439], ["Pd", "4i", 0.3362, 0, 0.1069], ["Cu", "4i", 0.3277, 0, 0.7742]], "relaxed_in": "r²SCAN", "starting_structure": "a calculated one from the Alexandria database"}, "values": {"sites": {"Mn": {"Vzz_1e21_V_per_m2": -1.83, "asymmetry": 0.16, "isotope": "55Mn", "quadrupole_coupling_size_MHz": 14.6, "highest_NQR_line_MHz": 4.36}, "Pd1": {"Vzz_1e21_V_per_m2": 2.66, "asymmetry": 0.27, "isotope": "105Pd", "quadrupole_coupling_size_MHz": 42.5, "highest_NQR_line_MHz": 12.6}, "Pd2": {"Vzz_1e21_V_per_m2": -1.37, "asymmetry": 0.04, "isotope": "105Pd", "quadrupole_coupling_size_MHz": 21.9, "highest_NQR_line_MHz": 6.58}, "Pd3": {"Vzz_1e21_V_per_m2": 2.65, "asymmetry": 0.43, "isotope": "105Pd", "quadrupole_coupling_size_MHz": 42.3, "highest_NQR_line_MHz": 12.3}, "Cu": {"Vzz_1e21_V_per_m2": -0.87, "asymmetry": 0.34, "Vzz_axis": "at 41° to its shortest bond (to Pd)", "isotope": "63Cu", "quadrupole_coupling_size_MHz": 4.63, "highest_NQR_line_MHz": 2.36}}}, "ground_state": {"method": "r²SCAN", "program": "our DFT code", "energy_above_hull_meV_per_atom": 24, "magnetic_order": "ferromagnetic"}, "notes_on_the_results": {"notes": ["By Löwdin's projections, Cu's d orbitals hold 9.78 electrons, and dxy + dx²−y² − (dxz + dyz)/2 − dz² is 0.00, with z along the axis of Vzz. These counts move charge from anions to cations, so they compare only between sites with like neighbours, and to about 0.03 electron. A positive imbalance makes Vzz more positive, but uneven p orbitals, which aren't counted, often outweigh it.", "The gradient at Pd1, Pd2 and Pd3 is what is left of large parts that cancel. In our repeats of gradients over 0.3 × 10²¹ V/m² that passed our other checks, our DFT code's and VASP's sizes differed by over a quarter at 3 of 36 sites of Pd and 12 of 55 of Pt.", "At Mn, Pd1, Pd2 and Pd3, a coarser mesh of k-points may change the gradient by up to a quarter, or by 0.04 × 10²¹ V/m² where it is small."]}, "run_times": {"this_property": ["Our DFT code, r²SCAN single point with electric field gradients, 2 runs (9 atoms, spin-polarised): 1.7 min (1,536 k-points) and 4.6 min (3,456 k-points) on 16 vCPUs (AMD EPYC).", "Our DFT code, r²SCAN single point (9 atoms, 784 k-points, spin-polarised): 71 s on 16 vCPUs (AMD EPYC).", "Together these used 2.0 vCPU-hours."]}}